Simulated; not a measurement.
{"formula": "Ti2MoNi", "space_group": "Fm-3m", "property": "relaxed structure and formation energy", "method": {"name": "r²SCAN", "program": "dft", "known_error": "On alloys and other crystals with few anions or none in our tests, it missed measured formation enthalpies by 0.05 eV per atom and volumes by 1.5% on average. Its competing phases and elements may have used any of our builds. Put on one zero, their energies agreed within 0.13 meV per atom in nine of ten, but about one magnetic run in fifty ended in another state."}, "notes": ["A learned potential took the relaxation's first steps, and DFT finished it. No distortion of lower symmetry was looked for, except any that an order of spins or orbitals brings, so the crystal may be unstable against one.", "The hull is built from a list of measured and predicted phases of these elements, in the same method. Most of those were relaxed by a learned potential and then loosely by DFT, which in a few left the potential's cell as it was.", "In our tests the cohesive energies of 22 transition metals missed by 0.4 eV per atom on average, and a compound carries its elements' errors in proportion.", "The states at the Fermi level are averaged over about 0.1 eV.", "The formation energy is relative to ω-Ti (lower in r²SCAN than its usual form), bcc Mo and ferromagnetic fcc Ni.", "Our list of phases has no other structure of this formula, so none was compared.", "The relaxed crystal is itself among the listed phases, one from the Materials Project."], "structure": {"cell": {"a": 6.126}, "sites": [["Ti", "8c", 0.25, 0.25, 0.25], ["Mo", "4a", 0, 0, 0], ["Ni", "4b", 0.5, 0.5, 0.5]], "relaxed_in": "r²SCAN", "before_relaxation": {"source": "a calculated one from the Open Quantum Materials Database", "space_group": "Fm-3m", "cell": {"a": 6.143}, "sites": [["Ti", "8c", 0.25, 0.25, 0.25], ["Mo", "4a", 0, 0, 0], ["Ni", "4b", 0.5, 0.5, 0.5]]}}, "values": {"formation_energy_eV_per_atom": -0.278, "energy_above_hull_meV_per_atom": 0, "cohesive_energy_eV_per_atom": 5.19, "band_gap_eV": 0.0, "states_at_fermi_level_per_eV_per_atom": 0.48, "unenhanced_sommerfeld_coefficient_mJ_per_K2_per_mol_of_atoms": 1.14, "density_g_per_cm3": 7.24, "volume_Å3_per_atom": 14.37, "magnetic_order": "none", "dimensions_of_bonding": 3, "is_polar": false, "nearest_neighbours_Å": {"Ti–Mo": 2.65, "Ti–Ni": 2.65}, "neighbours": {"Ti": "4 Ni at 2.65 Å, 4 Mo at 2.65 Å and 6 Ti at 3.06 Å", "Mo": "8 Ti at 2.65 Å and 6 Ni at 3.06 Å", "Ni": "8 Ti at 2.65 Å and 6 Mo at 3.06 Å"}, "lowest_mixture_of_other_formulas": [{"formula": "Ti2Mo2Ni", "space_group": "I4/mmm", "share_of_atoms": 0.625, "formation_energy_eV_per_atom": -0.261, "structure_is_by_analogy": true}, {"formula": "Ti2Ni", "space_group": "Fd-3m", "share_of_atoms": 0.375, "formation_energy_eV_per_atom": -0.28, "structure_is_from": "the Materials Project"}], "energy_above_that_mixture_meV_per_atom": -10}, "notes_on_the_results": {"notes": ["No lower state came from starting with parallel or opposed spins. The first, coarse run had moments, which died in the relaxation."]}, "run_times": {"relaxation_and_ground_state": ["The learned potential PET-OMat, first guess at the structure, which DFT may not use (4 atoms): 8 s on 4 vCPUs (AMD EPYC).", "r²SCAN single point (4 atoms, 6×6×6 k-mesh, spin-polarised): 7 s on 4 vCPUs (AMD EPYC).", "r²SCAN relaxation (4 atoms, 9×9×9 k-mesh, spin-polarised, 4 steps): 15 s on 4 vCPUs (Intel Xeon).", "r²SCAN relaxation, 2 runs (4 atoms, 4 steps): 11 s (9×9×9 k-mesh, spin-polarised) and 12 s (15×15×15 k-mesh) on 4 vCPUs (AMD EPYC).", "r²SCAN single point, 6 runs (light settings): from 5 s (4 atoms, 8×8×8 k-mesh) to 13 s (8 atoms, 256 k-points, spin-polarised) on 4 vCPUs (AMD EPYC), summing to 47 s.", "r²SCAN single point with band energies (4 atoms, 9×9×9 k-mesh, bands at 132 k-points): 7 s on 4 vCPUs (AMD EPYC).", "Together these used 7.1 vCPU-minutes."]}}